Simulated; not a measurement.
{"formula": "Cs2OsO2Cl4", "space_group": "I4/mmm", "property": "effective masses", "method": {"name": "r²SCAN+rVV10 without spin–orbit coupling or phonons, as the bare bands' conductivity masses, averaged over each edge's carriers at 300 K", "program": "The DFT code and BoltzTraP2 26.3.1"}, "notes": ["A carrier's mass is the harmonic mean over directions.", "The distance to the next band is the least at one k-point, among the states within 0.1 eV of the edge.", "Spin–orbit coupling on its heavy atoms can change the masses markedly.", "Values are capped at 50 mₑ. A heavier mass is only rough, and the interpolation's noise can make it far too light.", "Coordinates of k are in the reciprocal axes of the conventional cell.", "The remaining notes are on the crystal's structure and ground state.", "The gap in r²SCAN+rVV10 is typically 20 to 30% too narrow, by our tests."], "caution": "Some of these results are doubtful; see the notes after them.", "values": {"electron_mass_mₑ": 11, "electron_masses_by_direction_mₑ": {"in the ab plane": 10, "along c": 12}, "electron_density_of_states_mass_mₑ": 11, "effective_density_of_conduction_states_at_300_K_per_cm3": 9.1e+20, "conduction_bottom_at": "zone-boundary point k = (0.5, 0.5, 0)", "distance_to_the_next_conduction_band_eV": 0.0, "hole_mass_mₑ": 2.7, "hole_masses_by_direction_mₑ": {"in the ab plane": 1.8, "along c": "over 50"}, "hole_density_of_states_mass_mₑ": 5.8, "effective_density_of_valence_states_at_300_K_per_cm3": 3.5e+20, "valence_top_at": "zone-boundary point k = (0.5, 0.5, 0)", "distance_to_the_next_valence_band_eV": 1.3}, "structure": {"cell": {"a": 7.041, "c": 9.951}, "sites": [["Cs", "4d", 0, 0.5, 0.25], ["Os", "2a", 0, 0, 0], ["O", "4e", 0, 0, 0.1745], ["Cl", "8h", 0.241, 0.241, 0]], "relaxed_in": "r²SCAN+rVV10", "starting_structure": "a calculated one, made by putting other elements into a structure from the Materials Project or the Crystallography Open Database and relaxing it with the learned potential PET-OMat"}, "ground_state": {"method": "r²SCAN+rVV10", "program": "dft", "energy_above_hull_meV_per_atom": 3, "magnetic_order": "none"}, "notes_on_the_results": {"notes": ["Holes, whose edge lies at the zone-boundary point k = (0.5, 0.5, 0): 1.78 mₑ in the ab plane and 180 along c, with a harmonic mean of 2.65. Their density-of-states mass, with all bands and valleys, is 5.77 mₑ. At the edge's own wavevector, the next band lies 1.50 eV lower. Among the states within 0.1 eV of the edge, that vertical distance falls to about 1.30 eV."], "on_the_method": {"known_error": "We have no test on bands as narrow as its electrons', whose masses depend strongly on the functional, and whose real carriers often hop as small polarons."}}, "run_times": {"this_property": ["r²SCAN+rVV10 single point with band energies (9 atoms, 75 k-points, bands at 30 k-points): 10 s on 4 vCPUs (AMD EPYC).", "r²SCAN+rVV10 single point with band energies, 4 runs (9 atoms, 75 k-points): from 8 s (bands at 106 k-points) to 20 s (bands at 320 k-points) on 16 vCPUs (AMD EPYC), summing to 58 s.", "BoltzTraP2, band interpolation and Boltzmann transport (9 atoms, 4 bands, 238 irreducible k-points): 4 s on 4 vCPUs (Intel Xeon).", "Together these used 16 vCPU-minutes."]}}